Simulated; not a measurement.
{"material": "amorphous SiO₂/largely crystalline HfO₂ with an oxide layer of 75% V and 25% W", "family": "dipole layers between amorphous silica and largely crystalline hafnia", "design": {"dopant": "W", "codopant": "V", "share": 75}, "added_cations_1e14_per_cm2": {"V": 5.44, "W": 1.81}, "method": "Learned potentials made this structure. NEP89 quenched the two films, and PET-MAD relaxed them, and then, with every mass set to 25 u, melted the middle of the stack at 5000 K, held it at 3200 K for 4.5 ps, cooled it to 1400 K in 9 ps and then to 100 K, and relaxed it. r²SCAN at 500 eV (PAW, Γ point, dipole correction) then relaxed it for up to 12 steps, towards 0.12 eV/Å. Atoms tagged 0 stayed where the potentials put them, and those tagged 2 moved as one body. The undoped stacks' and crystalline oxides' values were calculated beforehand in the DFT code, with the same PAW files. A threshold shift is the vacuum step of a blank, which is the same stack with a layer of HfO₂, less this stack's.", "check_against_measurements": "This method missed its check: for six elements, differences between mean shifts were 0.32 V off, where 0.25 was allowed and predicting no change gives 0.44. That supports a large change's direction, and not its size. The other quantities are unchecked. No measured shift was compared for V. No measured shift was compared for W.", "limits": "There is no silicon channel, gate metal or fixed charge, and the layer was put at the interface by hand. The potentials have no explicit long-range electrostatics. PET-MAD's energies favour large dipoles more than r²SCAN's do, so it probably exaggerates differences between layers. The slab's free faces can set its gap. The melt's height is fixed by an assumed volume for each oxide, which the added thickness mostly repeats.", "note": "This is one small glass. Its step scatters from glass to glass by 0.6 to 1.2 V, depending on the layer, so only the mean of many is a prediction. A state's shares are as the DFT code divides it among the atoms, and another division would give other shares.", "zero_of_the_shifts": "The blank only adds HfO₂ to HfO₂, which should shift nothing, yet its vacuum step lies 0.26 ± 0.05 V from that of the stack with no layer, for an unknown cause. So the zero of these shifts is unsure by about that much, and those from the blank were mostly more negative than the measured ones. This layer's mean shift is negative from the blank and positive from the stack with no layer, so the calculation doesn't show which way it moves a threshold.", "threshold_shift_of_all_cells_V": {"mean": -0.19, "standard_error": 0.072, "cells": 119, "mean_from_the_stack_with_no_layer": 0.081}, "r2SCAN": {"vacuum_step_hafnia_less_silica_eV": -1.806, "slab_gap_eV": 2.035, "highest_filled_state_shares": {"O": 0.95, "Si": 0.0, "Hf": 0.02, "V": 0.03, "W": 0.0}, "lowest_empty_state_shares": {"O": 0.25, "Si": 0.0, "Hf": 0.01, "V": 0.74, "W": 0.0}, "threshold_shift_V": 0.516, "largest_force_left_eV_per_angstrom": 2.015, "dopants": {"V": {"effective_coordination_number": 3.84, "oxygen_bond_angstrom": 1.725, "share_of_its_oxygens_on_Si": 0.1, "share_of_its_oxygens_on_Hf": 0.43}, "W": {"effective_coordination_number": 5.68, "oxygen_bond_angstrom": 1.919, "share_of_its_oxygens_on_Si": 0.0, "share_of_its_oxygens_on_Hf": 0.85}}, "Si_O_Si_bridges": 47, "oxygens_on_one_Si": 2, "O_O_bonds": 0}, "structure_from_the_learned_potentials": {"cell_angstrom": [10.5, 10.5, 30.0], "elements": "O Si O Si O O O Si Si Si Si O O O O O O O Si O O O O O O O O Si Si O O O Si Si Si Si O O O O O Si O Si Si O O Si O O O Si Si Si O O Si O O O O O O O O O O Si Si O O Si O O O Hf Hf O O O O Hf Hf O O Hf O O O Hf Hf O Hf O O O O O O Hf Hf Hf O Hf Hf O O O O O O O O O Hf Hf Hf O O O O Hf Hf O O O Hf O O Hf O Hf Hf O Hf O O O O Hf O O O O O O O V O O O V O O V O O O O W O V V O O O O O W O V O O", "tags": "00011100100010000111001100100010110000110000111000011111110011111011111012211122112222122111112111222211121111111112222122222211112121212212222211111111111111111111111111111", "positions_angstrom": [[5.39, 8.342, 5.68], [2.246, 3.444, 5.763], [2.34, 6.485, 7.748], [2.242, 9.014, 11.43], [9.044, 5.25, 10.51], [6.132, 9.309, 12.391], [1.194, 2.421, 5.046], [0.856, 8.887, 6.262], [7.743, 4.485, 9.924], [4.861, 2.137, 6.378], [2.404, 6.354, 6.118], [0.125, 1.775, 7.371], [9.482, 9.655, 10.351], [1.341, 10.381, 5.824], [5.27, 7.155, 7.995], [6.27, 3.005, 6.39], [5.158, 4.375, 8.238], [3.173, 3.717, 9.686], [1.595, 1.4, 11.123], [5.55, 6.802, 12.353], [3.773, 2.955, 5.471], [7.704, 4.504, 8.274], [8.702, 9.994, 12.865], [3.841, 4.96, 11.788], [3.962, 6.274, 5.75], [1.108, 8.76, 7.859], [2.262, 8.103, 10.076], [6.443, 4.4, 7.243], [5.823, 9.786, 6.293], [7.312, 9.922, 5.704], [7.214, 0.43, 9.916], [1.628, 7.661, 5.524], [5.444, 5.274, 11.862], [6.819, 1.774, 10.721], [0.986, 2.712, 8.351], [5.941, 8.342, 8.851], [6.418, 5.698, 6.251], [5.719, 9.681, 7.922], [2.544, 0.089, 11.162], [0.748, 8.98, 12.142], [4.353, 1.982, 7.929], [0.433, 1.247, 5.868], [5.031, 0.62, 5.82], [8.786, 10.09, 6.257], [9.994, 10.017, 11.851], [5.104, 8.375, 10.221], [3.518, 8.494, 12.299], [1.553, 7.498, 8.761], [9.752, 8.802, 5.994], [9.444, 0.815, 5.405], [1.853, 4.984, 5.428], [2.627, 4.111, 11.159], [0.07, 5.199, 9.968], [5.064, 8.249, 11.832], [0.168, 1.005, 11.818], [2.245, 2.696, 11.873], [7.111, 10.405, 13.046], [5.383, 2.4, 10.255], [0.121, 3.906, 8.998], [8.699, 10.322, 7.872], [7.524, 8.366, 9.194], [6.382, 5.162, 10.527], [6.024, 4.144, 12.854], [0.282, 6.623, 9.247], [1.421, 1.731, 9.552], [2.088, 3.343, 7.362], [1.275, 5.01, 11.059], [8.254, 9.831, 9.328], [4.524, 3.119, 9.058], [7.884, 2.944, 10.418], [6.878, 1.34, 12.291], [5.295, 6.881, 6.393], [9.164, 10.356, 16.677], [7.863, 0.578, 24.95], [7.535, 9.328, 23.137], [4.906, 5.88, 20.781], [7.368, 0.688, 19.764], [8.938, 4.098, 21.146], [10.304, 0.583, 24.899], [5.006, 9.334, 22.94], [8.732, 7.551, 20.751], [9.862, 1.644, 17.55], [1.172, 4.078, 23.425], [2.612, 4.077, 24.952], [5.053, 7.582, 24.899], [9.008, 5.828, 24.525], [1.103, 3.88, 21.208], [7.863, 4.078, 24.954], [2.285, 2.328, 23.138], [10.044, 2.311, 20.888], [7.147, 7.842, 19.356], [5.025, 7.634, 18.83], [7.473, 4.055, 19.601], [6.191, 0.738, 21.377], [2.613, 0.577, 24.952], [0.285, 8.173, 19.003], [8.383, 7.781, 17.499], [3.697, 0.643, 20.94], [7.535, 2.329, 23.138], [3.757, 5.827, 24.527], [3.758, 9.326, 24.525], [6.422, 4.079, 23.427], [9.87, 3.556, 16.934], [9.896, 5.93, 20.83], [10.066, 9.322, 20.73], [2.285, 9.328, 23.137], [6.179, 4.064, 21.279], [6.095, 7.688, 21.26], [8.743, 2.31, 19.303], [3.661, 4.104, 21.091], [0.928, 0.537, 21.224], [6.081, 9.648, 19.426], [0.076, 6.181, 16.759], [0.788, 1.231, 16.064], [4.787, 2.363, 20.873], [1.171, 0.578, 23.426], [9.009, 2.328, 24.527], [10.304, 4.083, 24.896], [10.258, 2.335, 22.941], [6.826, 3.989, 17.557], [7.863, 7.578, 24.951], [1.172, 7.578, 23.424], [9.008, 9.328, 24.526], [2.612, 7.576, 24.95], [10.256, 9.337, 22.94], [10.256, 5.837, 22.94], [4.574, 9.228, 20.816], [0.19, 0.06, 18.703], [6.976, 2.782, 15.169], [2.215, 7.366, 19.491], [2.285, 5.826, 23.137], [2.163, 0.712, 19.518], [6.422, 7.578, 23.426], [6.133, 2.334, 19.354], [6.422, 0.577, 23.425], [4.994, 6.516, 16.352], [7.535, 5.827, 23.139], [10.304, 7.583, 24.896], [3.563, 7.413, 21.094], [3.758, 2.327, 24.527], [5.007, 2.334, 22.943], [5.053, 4.082, 24.898], [5.053, 0.58, 24.898], [5.006, 5.837, 22.942], [0.927, 5.662, 19.508], [9.111, 5.253, 18.921], [2.696, 0.256, 17.558], [0.03, 4.947, 17.744], [5.077, 1.407, 16.588], [6.568, 10.484, 14.595], [1.806, 4.231, 17.854], [1.859, 10.429, 16.163], [6.59, 5.851, 19.539], [3.392, 5.576, 19.313], [5.487, 3.13, 14.204], [0.824, 7.595, 21.303], [2.73, 7.525, 17.493], [3.078, 10.427, 14.947], [4.689, 1.601, 13.991], [2.258, 4.055, 19.638], [8.891, 0.557, 21.138], [6.556, 2.527, 16.826], [4.402, 7.724, 17.179], [2.781, 9.29, 19.688], [4.897, 9.274, 16.251], [0.768, 8.986, 16.391], [3.282, 2.492, 19.299], [4.564, 3.967, 15.172], [9.775, 8.931, 17.567], [8.559, 9.504, 19.197], [4.931, 0.252, 15.329], [0.788, 2.404, 19.225], [7.684, 1.44, 17.398]]}, "structure_after_r2SCAN": {"cell_angstrom": [10.5, 10.5, 30.0], "elements": "O Si O Si O O O Si Si Si Si O O O O O O O Si O O O O O O O O Si Si O O O Si Si Si Si O O O O O Si O Si Si O O Si O O O Si Si Si O O Si O O O O O O O O O O Si Si O O Si O O O Hf Hf O O O O Hf Hf O O Hf O O O Hf Hf O Hf O O O O O O Hf Hf Hf O Hf Hf O O O O O O O O O Hf Hf Hf O O O O Hf Hf O O O Hf O O Hf O Hf Hf O Hf O O O O Hf O O O O O O O V O O O V O O V O O O O W O V V O O O O O W O V O O", "tags": "00011100100010000111001100100010110000110000111000011111110011111011111012211122112222122111112111222211121111111112222122222211112121212212222211111111111111111111111111111", "positions_angstrom": [[5.39, 8.342, 5.68], [2.246, 3.444, 5.763], [2.34, 6.485, 7.748], [2.345, 8.98, 11.382], [9.052, 5.219, 10.528], [6.182, 9.292, 12.553], [1.194, 2.421, 5.046], [0.856, 8.887, 6.262], [7.767, 4.428, 9.93], [4.861, 2.137, 6.378], [2.404, 6.354, 6.118], [0.125, 1.775, 7.371], [9.633, 9.573, 10.206], [1.341, 10.381, 5.824], [5.27, 7.155, 7.995], [6.27, 3.005, 6.39], [5.158, 4.375, 8.238], [3.213, 3.705, 9.71], [1.67, 1.365, 11.08], [5.604, 6.791, 12.325], [3.773, 2.955, 5.471], [7.704, 4.504, 8.274], [8.8, 9.883, 12.642], [3.879, 4.895, 11.837], [3.962, 6.274, 5.75], [1.108, 8.76, 7.859], [2.363, 8.072, 10.031], [6.443, 4.4, 7.243], [5.823, 9.786, 6.293], [7.312, 9.922, 5.704], [7.295, 0.348, 9.968], [1.628, 7.661, 5.524], [5.464, 5.233, 11.962], [6.865, 1.723, 10.704], [0.986, 2.712, 8.351], [5.941, 8.342, 8.851], [6.418, 5.698, 6.251], [5.719, 9.681, 7.922], [2.623, 0.055, 11.087], [0.85, 8.912, 12.064], [4.353, 1.982, 7.929], [0.433, 1.247, 5.868], [5.031, 0.62, 5.82], [8.786, 10.09, 6.257], [10.117, 9.933, 11.708], [5.196, 8.429, 10.269], [3.596, 8.505, 12.29], [1.553, 7.498, 8.761], [9.752, 8.802, 5.994], [9.444, 0.815, 5.405], [1.853, 4.984, 5.428], [2.663, 4.071, 11.188], [0.088, 5.178, 9.996], [5.152, 8.261, 11.877], [0.248, 0.936, 11.749], [2.313, 2.632, 11.876], [7.289, 10.364, 12.956], [5.437, 2.351, 10.227], [0.121, 3.906, 8.998], [8.699, 10.322, 7.872], [7.534, 8.332, 9.166], [6.392, 4.986, 10.635], [5.995, 4.293, 13.169], [0.307, 6.619, 9.304], [1.473, 1.73, 9.526], [2.088, 3.343, 7.362], [1.293, 4.942, 11.08], [8.311, 9.768, 9.31], [4.554, 3.104, 9.065], [7.947, 2.877, 10.384], [6.892, 1.299, 12.278], [5.295, 6.881, 6.393], [10.536, 10.513, 17.621], [9.558, 0.546, 25.614], [9.23, 9.296, 23.801], [6.636, 5.844, 21.494], [9.092, 0.589, 20.479], [10.579, 3.966, 21.724], [11.998, 0.551, 25.563], [6.701, 9.302, 23.605], [10.525, 7.407, 21.416], [11.556, 1.832, 18.012], [2.867, 4.046, 24.09], [4.307, 4.045, 25.616], [6.748, 7.55, 25.563], [10.703, 5.796, 25.19], [2.728, 4.038, 21.884], [9.558, 4.046, 25.618], [3.98, 2.296, 23.802], [11.705, 2.263, 21.503], [8.889, 7.769, 19.953], [7.308, 7.465, 18.708], [9.124, 3.992, 20.142], [7.815, 0.606, 22.039], [4.308, 0.545, 25.616], [2.091, 8.389, 19.682], [10.213, 7.822, 18.221], [5.324, 0.68, 21.654], [9.23, 2.297, 23.802], [5.452, 5.795, 25.191], [5.453, 9.294, 25.19], [8.117, 4.047, 24.091], [11.912, 3.732, 17.441], [11.652, 5.771, 21.476], [11.755, 9.177, 21.506], [3.98, 9.296, 23.801], [7.85, 4.007, 21.928], [7.818, 7.68, 21.895], [10.404, 2.161, 19.752], [5.328, 4.09, 21.78], [2.602, 0.471, 21.818], [7.766, 9.554, 20.076], [1.927, 6.36, 17.482], [2.294, 1.259, 16.444], [6.488, 2.353, 21.52], [2.866, 0.546, 24.09], [10.704, 2.296, 25.191], [11.998, 4.051, 25.56], [11.952, 2.303, 23.606], [8.318, 4.169, 18.198], [9.558, 7.546, 25.615], [2.867, 7.546, 24.088], [10.703, 9.296, 25.19], [4.307, 7.544, 25.614], [11.951, 9.305, 23.604], [11.951, 5.805, 23.604], [6.318, 9.349, 21.515], [1.942, 0.248, 19.138], [7.938, 3.734, 15.341], [3.998, 7.445, 20.029], [3.98, 5.794, 23.801], [3.85, 0.73, 20.114], [8.117, 7.546, 24.09], [7.906, 2.245, 20.068], [8.116, 0.545, 24.089], [6.468, 6.992, 16.136], [9.23, 5.795, 23.804], [11.998, 7.551, 25.56], [5.373, 7.506, 21.569], [5.452, 2.295, 25.192], [6.702, 2.302, 23.607], [6.748, 4.05, 25.562], [6.748, 0.548, 25.562], [6.701, 5.805, 23.606], [2.679, 5.751, 20.128], [10.871, 5.148, 19.539], [4.334, 0.594, 18.049], [1.863, 5.066, 18.39], [7.171, 1.666, 17.132], [7.287, 10.501, 14.56], [3.657, 4.296, 18.545], [3.41, 10.551, 16.762], [8.324, 5.807, 20.312], [5.175, 5.616, 20.008], [6.2, 3.711, 14.82], [2.585, 7.592, 21.978], [4.592, 7.637, 18.117], [4.553, 10.434, 15.518], [5.709, 2.05, 15.018], [3.984, 4.081, 20.316], [10.567, 0.587, 21.866], [8.302, 3.04, 16.937], [6.196, 7.876, 17.453], [4.66, 9.388, 20.17], [6.499, 9.642, 16.924], [2.291, 9.1, 16.961], [5.008, 2.503, 19.973], [5.288, 4.526, 15.817], [11.485, 9.089, 18.265], [10.305, 9.455, 20.025], [6.317, 0.539, 15.947], [2.529, 2.538, 19.951], [9.834, 2.371, 16.924]]}, "run_times": ["melt and quench of 2 cells with the learned potential PET-MAD, 64 runs (173 atoms): 3,516 to 6,441 s each on 4 vCPUs (AMD EPYC).", "r²SCAN relaxation, 128 runs (173 atoms): 107 to 1,546 s each on 16 vCPUs (AMD EPYC, Intel Xeon).", "HSE06 single point, 4 runs (173 atoms): 647 to 3,188 s each on 16 vCPUs (AMD EPYC, Intel Xeon)."]}